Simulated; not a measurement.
{"formula": "Cs4SnGe3Br12", "space_group": "Im-3m", "property": "relaxed structure and formation energy", "method": {"name": "r²SCAN+rVV10", "program": "dft"}, "notes": ["A learned potential took the relaxation's first steps, and DFT finished it. No distortion of lower symmetry was looked for, except any that an order of spins or orbitals brings, so the crystal may be unstable against one.", "The values with spin–orbit coupling rest on a further run, with no atom moved. All the others leave it out.", "The hull is built from a list of measured and predicted phases of these elements, in the same method. Most of those were relaxed by a learned potential and then loosely by DFT, which in a few left the potential's cell as it was.", "A label such as Br1 counts that element's sites, in the structure's order.", "Our list of phases has no other structure of this formula, so none was compared.", "With spin–orbit coupling a gap in r²SCAN+rVV10 is usually too narrow, so it needn't be nearer the real one than the gap without."], "caution": "Some of these results are doubtful; see the notes after them.", "values": {"formation_energy_eV_per_atom": -1.259, "energy_above_hull_meV_per_atom": 17, "cohesive_energy_eV_per_atom": 3.09, "band_gap_eV": 0.45, "density_g_per_cm3": 4.4, "volume_Å3_per_atom": 34.45, "magnetic_order": "none", "formation_energy_with_spin_orbit_eV_per_atom": -1.254, "band_gap_with_spin_orbit_eV": 0.26, "dimensions_of_bonding": 3, "is_polar": false, "nearest_neighbours_Å": {"Ge–Br": 2.71, "Sn–Br": 2.85, "Cs–Br": 3.93}, "neighbours": {"Cs": "12 Br at 3.93 Å [CsBr₁₂ cuboctahedron]", "Sn": "6 Br at 2.85 Å [SnBr₆ octahedron]", "Ge": "6 Br (2 at 2.71 and 4 at 2.78 Å) [GeBr₆ octahedron]", "Br1": "2 Ge at 2.78 Å (180° apart) and 4 Cs at 3.93 Å", "Br2": "1 Ge at 2.71 Å, 1 Sn at 2.85 Å (Ge–Br–Sn 180°) and 4 Cs at 3.93 Å"}, "lowest_mixture_of_other_formulas": [{"formula": "CsGeBr3", "space_group": "R3m", "share_of_atoms": 0.5, "formation_energy_eV_per_atom": -1.239, "structure_is_from": "the Materials Project"}, {"formula": "Cs2SnBr6", "space_group": "Fm-3m", "share_of_atoms": 0.45, "formation_energy_eV_per_atom": -1.459, "structure_is_from": "the Materials Project"}, {"formula": "Ge", "share_of_atoms": 0.05}], "energy_above_that_mixture_meV_per_atom": 17}, "structure": {"cell": {"a": 11.128}, "sites": [["Cs", "8c", 0.25, 0.25, 0.25], ["Sn", "2a", 0, 0, 0], ["Ge", "6b", 0, 0.5, 0.5], ["Br", "12d", 0.25, 0, 0.5], ["Br", "12e", 0.2565, 0, 0]], "relaxed_in": "r²SCAN+rVV10", "before_relaxation": {"source": "a calculated one from the Alexandria database", "space_group": "Im-3m", "cell": {"a": 11.352}, "sites": [["Cs", "8c", 0.25, 0.25, 0.25], ["Sn", "2a", 0, 0, 0], ["Ge", "6b", 0, 0.5, 0.5], ["Br", "12d", 0.25, 0, 0.5], ["Br", "12e", 0.2567, 0, 0]]}}, "notes_on_the_results": {"notes": ["Through its 6 Br, Sn shares corners with 6 Ge. Through its 6 Br, Ge shares corners with 2 Sn and 4 Ge (Ge–Br–Ge 180°). That count leaves out Cs.", "The formation energy is relative to bcc Cs, grey Sn, diamond Ge and solid Br₂.", "No moments survive from a start with parallel spins.", "Whether the band gap is direct is left open, since the calculated cell is nearly 4 copies of a smaller one, whose bands it folds together.", "In r²SCAN+rVV10, a gap as narrow as this crystal's is often half the real one, or less."], "on_the_method": {"known_error": "On compounds with a large volume per atom in our tests, it missed measured formation enthalpies by 0.06 eV per atom and volumes by 1.7% on average. Its competing phases and elements may have used any of our builds. Put on one zero, their energies agreed within 0.13 meV per atom in nine of ten, but about one magnetic run in fifty ended in another state."}}, "run_times": {"relaxation_and_ground_state": ["The learned potential PET-MAD, first guess at the structure, which DFT may not use (20 atoms): 13 s on 4 vCPUs (Intel Xeon).", "r²SCAN+rVV10 single point, 3 runs (20 atoms): from 15 s (3×3×3 k-mesh) to 33 s (3×3×3 k-mesh, spin-polarised) on 4 vCPUs (Intel Xeon), summing to 69 s.", "r²SCAN+rVV10 relaxation (20 atoms, 3×3×3 k-mesh, 5 steps): 7 s on 16 vCPUs (AMD EPYC).", "r²SCAN+rVV10 single point with band energies (20 atoms, 32 k-points, bands at 19 k-points): 10 s on 16 vCPUs (Intel Xeon).", "r²SCAN+rVV10 single point with band energies (20 atoms, 32 k-points, bands at 2 k-points): 23 s on 4 vCPUs (Intel Xeon).", "r²SCAN+rVV10+SOC single point with band energies, 2 runs (20 atoms, 3×3×3 k-mesh): 15 s (bands at 5 k-points) and 20 s (with a search for the band edges over many further k-points) on 16 vCPUs (Intel Xeon).", "Together these used 21 vCPU-minutes."]}}